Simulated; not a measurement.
{"formula": "CaFe2Sb2(PO4)6", "space_group": "R-3", "property": "lattice thermal conductivity", "of": {"temperature_K": 300}, "method": {"name": "the phonons' Boltzmann equation with three-phonon, four-phonon and isotope scattering but none by spins, and wave-like tunnelling between branches, on forces from r²SCAN+U", "program": "The DFT code, phono3py 4.13 and FourPhonon 1.3, with our own scripts for the force constants", "known_error": "Our test against measurement left out runs that failed such a check."}, "notes": ["The crystal is taken as perfectly ordered, and any mixing of its elements on one kind of site, as in a solid solution, would usually lower the conductivity, and greatly if their masses differ widely.", "The forces are those of the antiferromagnetic state that was calculated, at 0 K. Heat that the spins carry is left out, and so is their scattering of phonons. That scattering would lower the lattice's part, above all where the spins are disordered. In our test at 300 K, MnF₂, MnO and MnTe, and NiO and Fe₂O₃ with a U, came out at 0.7 to 1.4 times their measured conductivities, but Cr₂O₃ at 3.4 times.", "An element's sites are numbered in the order in which the structure lists them.", "Wavevectors q are in the reciprocal axes of the conventional cell.", "The values leave out spin–orbit coupling.", "The remaining notes are on the crystal's structure and ground state.", "In our tests on oxides, the gap in r²SCAN with a U missed measured ones by 0.5 eV on average, and was about as often too wide as too narrow.", "r²SCAN+U can choose the wrong magnetic order, or give one to a crystal that really has none."], "caution": "Some of these results are doubtful; see the notes after them.", "structure": {"cell": {"a": 8.283, "c": 22.412}, "sites": [["Ca", "3a", 0, 0, 0], ["Fe", "6c", 0, 0, 0.147], ["Sb", "6c", 0, 0, 0.351], ["P", "18f", 0.0028, 0.2924, 0.7498], ["O", "18f", 0.0087, 0.8055, 0.1928], ["O", "18f", 0.0337, 0.1985, 0.0843], ["O", "18f", 0.0828, 0.2255, 0.6978], ["O", "18f", 0.0873, 0.2219, 0.4008]], "relaxed_in": "r²SCAN+U (U = 2.5 eV on Fe)", "starting_structure": "a calculated one from the Materials Project"}, "values": {"conductivity_W_per_m_K": null}, "ground_state": {"method": "r²SCAN+U", "program": "dft", "energy_above_hull_meV_per_atom": 0, "magnetic_order": "antiferromagnetic"}, "notes_on_the_results": {"notes": ["The conductivity isn't settled, since the mesh of phonons is too coarse for it.", "The solution itself came to 2.72 W/(m K), as a mean over directions. That and the figures below may be far off, and count as no values. The force constants were fitted to the forces in 48 randomly displaced supercells, with Born charges found by perturbation theory with PBEsol+U, on the crystal as relaxed in that, with a U of 3.5 eV on Fe.", "By direction, the solution came to 2.78 W/(m K) in the plane of a and b, and 2.61 along c. These values by direction aren't settled, since the mesh of phonons is too coarse for them.", "The heat capacity is 2.12 MJ/(m³ K). In displacements as large as classical thermal motion's, the cubic forces are 13% of the harmonic ones. The strongest bonds set that figure, which says little of a loosely held atom. Over all the modes, most of which carry little heat, the phonons' widths are on average 2.5% of their frequencies. Four-phonon collisions make 20% of the scattering of those that carry the heat.", "Half of the heat is carried by phonons below 53 cm⁻¹, and nine tenths below 148, in a spectrum that reaches 1289 and whose widest gap runs from 661 to 921. Half is carried by free paths of over 52 nm, in modes that hold 0.27% of the heat capacity. Half is carried by phonons that are faster than 3.7 km/s, and half by those that live longer than 14 ps. These medians follow whichever modes still carry the heat, so more scattering can raise them.", "By frequency, 48% of the heat is carried below 50 cm⁻¹, and from there, in steps of 25 cm⁻¹, the shares are 28, 7, 4, 3, 2, 2, 1 and 1%, with 5% above 250. By branch, counted from the lowest at each wavevector, the first 6 carry 28, 23, 26, 2, 2 and 1%, and the other 99 together 17%.", "These are the 8 modes with the largest shares of the heat on this mesh of 225 wavevectors, each with its number of equivalent wavevectors, its frequency, speed and lifetime, and their joint share: branch 3 at q = (1/5, 0, 0), ×6, 53 cm⁻¹, 5.4 km/s, 17 ps, 11.4%; branch 1 at q = (1/5, 0, 0), ×6, 36 cm⁻¹, 3.8 km/s, 30 ps, 10.3%; branch 3 at q = (0, 0, 1/3), ×2, 34 cm⁻¹, 6.6 km/s, 34 ps, 5.5%; branch 2 at q = (1/5, 0, 0), ×6, 38 cm⁻¹, 3.9 km/s, 14 ps, 5.2%; branch 1 at q = (0, 1/5, 1/3), ×6, 36 cm⁻¹, 3.4 km/s, 20 ps, 4.3%; branch 2 at q = (1/5, 0, 1/3), ×6, 43 cm⁻¹, 3.8 km/s, 16 ps, 4.3%; branch 2 at q = (0, 1/5, 1/3), ×6, 39 cm⁻¹, 3.4 km/s, 19 ps, 4.1%; branch 1 at q = (1/5, 0, 1/3), ×6, 38 cm⁻¹, 3.6 km/s, 14 ps, 3.5%. The modes nearest Γ also stand for the longer waves that the mesh misses, so their shares, and those of the lowest frequencies, depend on the mesh. The four-phonon rates are sampled at random, so the lifetime and share of a mode that is scattered mostly that way can be far off.", "It would be 24% higher without four-phonon scattering, the same with one isotope of each element, and the same by relaxation times. Tunnelling between modes gives 18% of it, or 0.49 W/(m K), which is left out of the shares of the heat above. Our own correction for the longest sound waves, which phono3py's mesh samples poorly, gives 17% of the conductivity. In grains of 100 nm, whose walls scatter every phonon, it is 1.93 W/(m K), or 71% as much. That includes 0.49 W/(m K) of tunnelling, which was calculated again with the walls' scattering added to the modes' widths. Of the heat in those grains, tunnelling aside, half is carried below 62 cm⁻¹ and nine tenths below 202, and the lowest three branches carry 65%. Tunnelling isn't calculated again for the mean values without four-phonon scattering and with one isotope of each element, but is held at 0.49 W/(m K).", "By the fitted force constants, the lowest optical mode at Γ is 84 cm⁻¹, with 88% of its kinetic energy on O (37% on O3 and 31% on O4); and the lowest mode of the waves that double the cell, at q = (1/2, 0, 1/2), is 57 cm⁻¹, with 58% of its kinetic energy on O (22% on O1 and 16% on O3), 16% on Ca and 11% on Sb. A mode can be low because its atoms are heavy, so these shares needn't show which atom is held most loosely.", "A separate calculation of its harmonic spectrum, by frozen waves, found no imaginary mode at its own wavevectors."]}, "run_times": {"this_property": ["Drawing of randomly displaced supercells: 5 s on 4 vCPUs (Intel Xeon).", "r²SCAN+U single point, 52 runs (spin-polarised): from 12 s (140 atoms, 1 k-point) to 71 s (175 atoms, 4 k-points) on 16 vCPUs, summing to 31 min.", "PBEsol+U single point (35 atoms, 25 k-points, spin-polarised): 34 s on 4 vCPUs (AMD EPYC).", "PBEsol+U single point (35 atoms, 98 k-points, spin-polarised): 23 s on 16 vCPUs (AMD EPYC).", "PBEsol+U relaxation (35 atoms, 25 k-points, spin-polarised, 6 steps): 17 s on 16 vCPUs (AMD EPYC).", "PBEsol+U single point with band energies, 3 runs (35 atoms, 98 k-points, spin-polarised): from 47 s to 51 s (both of those: bands at 45 k-points) on 16 vCPUs (AMD EPYC), summing to 2.4 min.", "PBEsol+U DFPT permittivity and Born charges with their ground state (35 atoms, 50 k-points, further k-points of its own for the field's response, spin-polarised): 1.7 min on 16 vCPUs (AMD EPYC).", "phono3py and FourPhonon, phonon Boltzmann transport with three-phonon scattering and randomly sampled four-phonon processes, after a fit of force constants to given forces (35 atoms, 225 three-phonon q-points): 9.8 min on 16 vCPUs (AMD EPYC).", "Together these used 12 vCPU-hours."]}}